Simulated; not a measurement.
{"formula": "KVO2(SO4)", "space_group": "P2_12_12_1", "property": "infrared spectrum", "method": {"name": "r²SCAN, from the harmonic vibrations at Γ and the Born charges", "program": "dft", "known_error": "In our tests of r²SCAN on 200 measured infrared and Raman lines of 41 crystals, half of the frequencies were within 1.6% and nine in ten within 7%, soft ones worst, but no intensity was compared with a measurement."}, "notes": ["By symmetry, the optical modes are 27A, seen in Raman spectra alone; and 26B1 + 26B2 + 26B3, seen in both Raman and infrared spectra.", "Only a few kinds of bond are examined in naming a mode's motion, so it may also stretch others.", "The lines are at their harmonic, transverse frequencies. Stability away from Γ wasn't calculated. Intensities are areas, averaged over directions and for a mole of the formula as it's written. A relative one has the largest as 100, and is null where symmetry forbids the line. Brackets give the direction of the field that is absorbed. Only the main shares of the kinetic energy are given.", "The remaining notes are on the crystal's structure and ground state.", "In our tests on thirteen oxides of pentavalent V, the gap in r²SCAN was from 13% narrower than the measured one to 30% wider, and more often wider."], "values": {"infrared_active_lines": 78, "strongest_line_cm-1": 578, "its_intensity_km_per_mol": 1527, "total_intensity_km_per_mol": 7848, "highest_polar_longitudinal_frequency_cm-1": 1296, "lines": [{"frequency_cm-1": 38, "symmetry": "A", "relative_intensity": null, "raman_active": true, "kinetic_energy": "O 65%, V 30%"}, {"frequency_cm-1": 59, "symmetry": "B2 (∥ b)", "relative_intensity": 1, "raman_active": true, "kinetic_energy": "O 45%, K 28%, V 17%"}, {"frequency_cm-1": 61, "symmetry": "A", "relative_intensity": null, "raman_active": true, "kinetic_energy": "O 45%, K 32%, S 19%"}, {"frequency_cm-1": 70, "symmetry": "B1 (∥ c)", "relative_intensity": 0, "raman_active": true, "kinetic_energy": "O 41%, K 35%, S 18%"}, {"frequency_cm-1": 74, "symmetry": "B3 (∥ a)", "relative_intensity": 0, "raman_active": true, "kinetic_energy": "O 56%, V 20%, K 16%"}, {"frequency_cm-1": 77, "symmetry": "B1 (∥ c)", "relative_intensity": 0, "raman_active": true, "kinetic_energy": "O 36%, V 35%, K 24%"}, {"frequency_cm-1": 88, "symmetry": "B2 (∥ b)", "relative_intensity": 0, "raman_active": true, "kinetic_energy": "O 54%, V 22%, K 19%"}, {"frequency_cm-1": 94, "symmetry": "A", "relative_intensity": null, "raman_active": true, "kinetic_energy": "K 55%, O 28%"}, {"frequency_cm-1": 95, "symmetry": "B3 (∥ a)", "relative_intensity": 0, "raman_active": true, "kinetic_energy": "K 73%, O 18%"}, {"frequency_cm-1": 95, "symmetry": "A", "relative_intensity": null, "raman_active": true, "kinetic_energy": "K 87%"}, {"frequency_cm-1": 100, "symmetry": "A", "relative_intensity": null, "raman_active": true, "kinetic_energy": "O 66%, K 25%"}, {"frequency_cm-1": 102, "symmetry": "B2 (∥ b)", "relative_intensity": 1, "raman_active": true, "kinetic_energy": "K 93%"}, {"frequency_cm-1": 106, "symmetry": "B2 (∥ b)", "relative_intensity": 1, "raman_active": true, "kinetic_energy": "O 49%, K 26%, S 24%"}, {"frequency_cm-1": 106, "symmetry": "B1 (∥ c)", "relative_intensity": 0, "raman_active": true, "kinetic_energy": "K 59%, O 31%"}, {"frequency_cm-1": 108, "symmetry": "B3 (∥ a)", "relative_intensity": 2, "raman_active": true, "kinetic_energy": "K 67%, O 25%"}, {"frequency_cm-1": 108, "symmetry": "A", "relative_intensity": null, "raman_active": true, "kinetic_energy": "O 46%, K 30%"}, {"frequency_cm-1": 109, "symmetry": "B1 (∥ c)", "relative_intensity": 1, "raman_active": true, "kinetic_energy": "K 67%, O 26%"}, {"frequency_cm-1": 117, "symmetry": "A", "relative_intensity": null, "raman_active": true, "kinetic_energy": "O 66%, S 19%"}, {"frequency_cm-1": 118, "symmetry": "B1 (∥ c)", "relative_intensity": 0, "raman_active": true, "kinetic_energy": "K 52%, O 35%"}, {"frequency_cm-1": 120, "symmetry": "B2 (∥ b)", "relative_intensity": 2, "raman_active": true, "kinetic_energy": "K 52%, O 35%"}, {"frequency_cm-1": 121, "symmetry": "B3 (∥ a)", "relative_intensity": 1, "raman_active": true, "kinetic_energy": "O 54%, K 21%"}, {"frequency_cm-1": 122, "symmetry": "B3 (∥ a)", "relative_intensity": 0, "raman_active": true, "kinetic_energy": "K 83%"}, {"frequency_cm-1": 129, "symmetry": "B2 (∥ b)", "relative_intensity": 0, "raman_active": true, "kinetic_energy": "O 47%, K 39%"}, {"frequency_cm-1": 136, "symmetry": "B3 (∥ a)", "relative_intensity": 0, "raman_active": true, "kinetic_energy": "O 71%, V 21%"}, {"frequency_cm-1": 136, "symmetry": "B1 (∥ c)", "relative_intensity": 0, "raman_active": true, "kinetic_energy": "O 55%, K 32%"}, {"frequency_cm-1": 137, "symmetry": "A", "relative_intensity": null, "raman_active": true, "kinetic_energy": "K 59%, O 31%"}, {"frequency_cm-1": 142, "symmetry": "B2 (∥ b)", "relative_intensity": 0, "raman_active": true, "kinetic_energy": "O 73%, K 24%"}, {"frequency_cm-1": 158, "symmetry": "A", "relative_intensity": null, "raman_active": true, "kinetic_energy": "O 69%, V 28%"}, {"frequency_cm-1": 162, "symmetry": "B1 (∥ c)", "relative_intensity": 0, "raman_active": true, "kinetic_energy": "O 80%"}, {"frequency_cm-1": 164, "symmetry": "B3 (∥ a)", "relative_intensity": 0, "raman_active": true, "kinetic_energy": "O 65%, S 17%, K 16%"}, {"frequency_cm-1": 171, "symmetry": "B1 (∥ c)", "relative_intensity": 0, "raman_active": true, "kinetic_energy": "O 85%"}, {"frequency_cm-1": 176, "symmetry": "B2 (∥ b)", "relative_intensity": 0, "raman_active": true, "kinetic_energy": "O 88%"}, {"frequency_cm-1": 178, "symmetry": "B3 (∥ a)", "relative_intensity": 0, "raman_active": true, "kinetic_energy": "O 93%"}, {"frequency_cm-1": 189, "symmetry": "A", "relative_intensity": null, "raman_active": true, "kinetic_energy": "O 87%"}, {"frequency_cm-1": 192, "symmetry": "B3 (∥ a)", "relative_intensity": 22, "raman_active": true, "kinetic_energy": "O 54%, V 33%"}, {"frequency_cm-1": 211, "symmetry": "A", "relative_intensity": null, "raman_active": true, "kinetic_energy": "O 66%, V 31%"}, {"frequency_cm-1": 216, "symmetry": "B3 (∥ a)", "relative_intensity": 0, "raman_active": true, "kinetic_energy": "O 78%"}, {"frequency_cm-1": 224, "symmetry": "B2 (∥ b)", "relative_intensity": 0, "raman_active": true, "kinetic_energy": "O 88%"}, {"frequency_cm-1": 236, "symmetry": "B1 (∥ c)", "relative_intensity": 0, "raman_active": true, "kinetic_energy": "O 91%"}, {"frequency_cm-1": 250, "symmetry": "B2 (∥ b)", "relative_intensity": 4, "raman_active": true, "kinetic_energy": "O 74%, V 23%"}, {"frequency_cm-1": 259, "symmetry": "B2 (∥ b)", "relative_intensity": 0, "raman_active": true, "kinetic_energy": "O 86%"}, {"frequency_cm-1": 263, "symmetry": "A", "relative_intensity": null, "raman_active": true, "kinetic_energy": "O 88%"}, {"frequency_cm-1": 264, "symmetry": "B1 (∥ c)", "relative_intensity": 0, "raman_active": true, "kinetic_energy": "O 83%"}, {"frequency_cm-1": 270, "symmetry": "B3 (∥ a)", "relative_intensity": 0, "raman_active": true, "kinetic_energy": "O 85%"}, {"frequency_cm-1": 274, "symmetry": "B1 (∥ c)", "relative_intensity": 3, "raman_active": true, "kinetic_energy": "O 77%"}, {"frequency_cm-1": 275, "symmetry": "A", "relative_intensity": null, "raman_active": true, "kinetic_energy": "O 89%"}, {"frequency_cm-1": 279, "symmetry": "B3 (∥ a)", "relative_intensity": 0, "raman_active": true, "kinetic_energy": "O 75%"}, {"frequency_cm-1": 283, "symmetry": "B2 (∥ b)", "relative_intensity": 0, "raman_active": true, "kinetic_energy": "O 77%"}, {"frequency_cm-1": 307, "symmetry": "A", "relative_intensity": null, "raman_active": true, "kinetic_energy": "O 67%, V 24%"}, {"frequency_cm-1": 310, "symmetry": "B1 (∥ c)", "relative_intensity": 4, "raman_active": true, "kinetic_energy": "O 84%"}, {"frequency_cm-1": 311, "symmetry": "B3 (∥ a)", "relative_intensity": 0, "raman_active": true, "kinetic_energy": "O 84%"}, {"frequency_cm-1": 354, "symmetry": "B2 (∥ b)", "relative_intensity": 0, "raman_active": true, "kinetic_energy": "O 76%, V 23%"}, {"frequency_cm-1": 368, "symmetry": "B1 (∥ c)", "relative_intensity": 0, "raman_active": true, "kinetic_energy": "O 73%, V 25%"}, {"frequency_cm-1": 373, "symmetry": "A", "relative_intensity": null, "raman_active": true, "kinetic_energy": "O 84%, V 16%"}, {"frequency_cm-1": 380, "symmetry": "B3 (∥ a)", "relative_intensity": 7, "raman_active": true, "kinetic_energy": "O 87%"}, {"frequency_cm-1": 395, "symmetry": "B1 (∥ c)", "relative_intensity": 15, "raman_active": true, "kinetic_energy": "O 60%, V 39%"}, {"frequency_cm-1": 405, "symmetry": "B1 (∥ c)", "relative_intensity": 0, "raman_active": true, "kinetic_energy": "O 100%"}, {"frequency_cm-1": 407, "symmetry": "B3 (∥ a)", "relative_intensity": 1, "raman_active": true, "kinetic_energy": "O 98%"}, {"frequency_cm-1": 415, "symmetry": "B2 (∥ b)", "relative_intensity": 0, "raman_active": true, "kinetic_energy": "O 83%, V 16%"}, {"frequency_cm-1": 425, "symmetry": "A", "relative_intensity": null, "raman_active": true, "kinetic_energy": "O 98%"}, {"frequency_cm-1": 429, "symmetry": "B2 (∥ b)", "relative_intensity": 0, "raman_active": true, "kinetic_energy": "O 85%"}, {"frequency_cm-1": 443, "symmetry": "A", "relative_intensity": null, "raman_active": true, "kinetic_energy": "O 50%, V 50%"}, {"frequency_cm-1": 465, "symmetry": "B3 (∥ a)", "relative_intensity": 31, "raman_active": true, "kinetic_energy": "O 50%, V 49%"}, {"frequency_cm-1": 513, "symmetry": "B1 (∥ c)", "relative_intensity": 6, "raman_active": true, "kinetic_energy": "O 91%"}, {"frequency_cm-1": 516, "symmetry": "B2 (∥ b)", "relative_intensity": 0, "raman_active": true, "kinetic_energy": "V 50%, O 47%"}, {"frequency_cm-1": 517, "symmetry": "B1 (∥ c)", "relative_intensity": 0, "raman_active": true, "kinetic_energy": "V 61%, O 36%"}, {"frequency_cm-1": 522, "symmetry": "B3 (∥ a)", "relative_intensity": 31, "raman_active": true, "kinetic_energy": "O 81%"}, {"frequency_cm-1": 535, "symmetry": "A", "relative_intensity": null, "raman_active": true, "kinetic_energy": "O 84%"}, {"frequency_cm-1": 536, "symmetry": "B2 (∥ b)", "relative_intensity": 2, "raman_active": true, "kinetic_energy": "O 71%, V 27%"}, {"frequency_cm-1": 573, "symmetry": "A", "relative_intensity": null, "raman_active": true, "kinetic_energy": "O 80%, V 19%"}, {"frequency_cm-1": 578, "symmetry": "B3 (∥ a)", "relative_intensity": 100, "raman_active": true, "kinetic_energy": "O 76%, V 23%"}, {"frequency_cm-1": 581, "symmetry": "B2 (∥ b)", "relative_intensity": 4, "raman_active": true, "kinetic_energy": "O 77%, S 22%"}, {"frequency_cm-1": 582, "symmetry": "A", "relative_intensity": null, "raman_active": true, "kinetic_energy": "O 77%, S 22%"}, {"frequency_cm-1": 591, "symmetry": "B1 (∥ c)", "relative_intensity": 0, "raman_active": true, "kinetic_energy": "O 82%, S 18%"}, {"frequency_cm-1": 591, "symmetry": "B3 (∥ a)", "relative_intensity": 0, "raman_active": true, "kinetic_energy": "O 82%, S 18%"}, {"frequency_cm-1": 612, "symmetry": "B3 (∥ a)", "relative_intensity": 5, "raman_active": true, "kinetic_energy": "O 82%, S 17%"}, {"frequency_cm-1": 613, "symmetry": "B2 (∥ b)", "relative_intensity": 0, "raman_active": true, "kinetic_energy": "O 82%, S 17%"}, {"frequency_cm-1": 614, "symmetry": "A", "relative_intensity": null, "raman_active": true, "kinetic_energy": "O 81%, S 17%"}, {"frequency_cm-1": 615, "symmetry": "B1 (∥ c)", "relative_intensity": 0, "raman_active": true, "kinetic_energy": "O 81%"}, {"frequency_cm-1": 638, "symmetry": "B2 (∥ b)", "relative_intensity": 12, "raman_active": true, "kinetic_energy": "O 77%, S 23%"}, {"frequency_cm-1": 640, "symmetry": "B1 (∥ c)", "relative_intensity": 24, "raman_active": true, "kinetic_energy": "O 77%, S 23%"}, {"frequency_cm-1": 651, "symmetry": "A", "relative_intensity": null, "raman_active": true, "kinetic_energy": "O 79%, S 20%"}, {"frequency_cm-1": 677, "symmetry": "B3 (∥ a)", "relative_intensity": 1, "raman_active": true, "kinetic_energy": "O 87%"}, {"frequency_cm-1": 888, "symmetry": "B2 (∥ b)", "relative_intensity": 37, "raman_active": true, "kinetic_energy": "O 87%"}, {"frequency_cm-1": 895, "symmetry": "B1 (∥ c)", "relative_intensity": 26, "raman_active": true, "kinetic_energy": "O 88%"}, {"frequency_cm-1": 935, "symmetry": "A", "relative_intensity": null, "raman_active": true, "kinetic_energy": "O 77%, S 22%", "motion": "stretches S–O"}, {"frequency_cm-1": 940, "symmetry": "B1 (∥ c)", "relative_intensity": 4, "raman_active": true, "kinetic_energy": "O 79%, S 19%", "motion": "stretches S–O"}, {"frequency_cm-1": 940, "symmetry": "B2 (∥ b)", "relative_intensity": 0, "raman_active": true, "kinetic_energy": "O 70%, S 29%", "motion": "stretches S–O"}, {"frequency_cm-1": 947, "symmetry": "B3 (∥ a)", "relative_intensity": 11, "raman_active": true, "kinetic_energy": "O 76%, S 23%", "motion": "stretches S–O"}, {"frequency_cm-1": 957, "symmetry": "A", "relative_intensity": null, "raman_active": true, "kinetic_energy": "O 72%, S 27%", "motion": "stretches S–O"}, {"frequency_cm-1": 962, "symmetry": "B3 (∥ a)", "relative_intensity": 17, "raman_active": true, "kinetic_energy": "O 76%, S 24%", "motion": "stretches S–O"}, {"frequency_cm-1": 964, "symmetry": "B2 (∥ b)", "relative_intensity": 3, "raman_active": true, "kinetic_energy": "O 80%, S 18%", "motion": "stretches S–O"}, {"frequency_cm-1": 964, "symmetry": "B1 (∥ c)", "relative_intensity": 0, "raman_active": true, "kinetic_energy": "O 70%, S 28%", "motion": "stretches S–O"}, {"frequency_cm-1": 1025, "symmetry": "B1 (∥ c)", "relative_intensity": 11, "raman_active": true, "kinetic_energy": "O 78%, V 22%"}, {"frequency_cm-1": 1028, "symmetry": "B3 (∥ a)", "relative_intensity": 0, "raman_active": true, "kinetic_energy": "O 76%, V 23%"}, {"frequency_cm-1": 1030, "symmetry": "A", "relative_intensity": null, "raman_active": true, "kinetic_energy": "O 76%, V 24%"}, {"frequency_cm-1": 1038, "symmetry": "B2 (∥ b)", "relative_intensity": 17, "raman_active": true, "kinetic_energy": "O 79%, V 21%"}, {"frequency_cm-1": 1152, "symmetry": "A", "relative_intensity": null, "raman_active": true, "kinetic_energy": "O 64%, S 35%", "motion": "stretches S–O"}, {"frequency_cm-1": 1158, "symmetry": "B2 (∥ b)", "relative_intensity": 20, "raman_active": true, "kinetic_energy": "O 63%, S 36%", "motion": "stretches S–O"}, {"frequency_cm-1": 1182, "symmetry": "B1 (∥ c)", "relative_intensity": 39, "raman_active": true, "kinetic_energy": "O 63%, S 36%", "motion": "stretches S–O"}, {"frequency_cm-1": 1222, "symmetry": "B3 (∥ a)", "relative_intensity": 2, "raman_active": true, "kinetic_energy": "O 59%, S 40%", "motion": "stretches S–O"}, {"frequency_cm-1": 1259, "symmetry": "B2 (∥ b)", "relative_intensity": 26, "raman_active": true, "kinetic_energy": "O 56%, S 43%", "motion": "stretches S–O"}, {"frequency_cm-1": 1265, "symmetry": "A", "relative_intensity": null, "raman_active": true, "kinetic_energy": "O 56%, S 43%", "motion": "stretches S–O"}, {"frequency_cm-1": 1273, "symmetry": "B1 (∥ c)", "relative_intensity": 6, "raman_active": true, "kinetic_energy": "O 55%, S 45%", "motion": "stretches S–O"}, {"frequency_cm-1": 1295, "symmetry": "B3 (∥ a)", "relative_intensity": 1, "raman_active": true, "kinetic_energy": "O 55%, S 45%", "motion": "stretches S–O"}]}, "structure": {"cell": {"a": 5.437, "b": 8.322, "c": 11.09}, "sites": [["K", "4a", 0.0286, 0.1911, 0.1388], ["V", "4a", 0.034, 0.6545, 0.9382], ["S", "4a", 0.0343, 0.0509, 0.7892], ["O", "4a", 0.0103, 0.9897, 0.4935], ["O", "4a", 0.0124, 0.1484, 0.8964], ["O", "4a", 0.1138, 0.8869, 0.8105], ["O", "4a", 0.1639, 0.2895, 0.49], ["O", "4a", 0.2, 0.5576, 0.7852], ["O", "4a", 0.2111, 0.1268, 0.6984]], "relaxed_in": "r²SCAN", "starting_structure": "a calculated one from the Materials Project"}, "ground_state": {"method": "r²SCAN", "program": "dft", "energy_above_hull_meV_per_atom": 0, "magnetic_order": "none"}, "notes_on_the_results": {"notes": ["The Born charges, as means over directions and each element's atoms, are 1.31 for K, 4.86 for V, 3.34 for S and −1.58 for O. A line's dipole needn't follow from the mean Born charges, since their principal values run from 3.49 to 6.59 for V, from 1.89 to 4.98 for S and from −6.66 to −0.53 for O."]}, "run_times": {"this_property": ["r²SCAN DFPT Γ-point phonons, permittivity and Born charges with their ground state (36 atoms, 36 k-points, further k-points of its own for the field's response): 10 min on 16 vCPUs (Intel Xeon)."]}}